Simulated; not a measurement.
{"material": "amorphous Mg₀.₈Al₀.₂O₁.₁ on Si", "family": "amorphous insulators on silicon, germanium and other cubic channels", "design": {"channel": "Si", "host": "Mg", "guest": "Al", "share": 0.2, "nitrogen": 0}, "what": "one cell of amorphous Mg₀.₈Al₀.₂O₁.₁", "formula": "Al12Mg48O66", "method": "Quenched from the melt with the learned potential PET-MAD, which also gave the vibrations, and relaxed with its cell in r²SCAN (our DFT code). The gap with vibrations is from one snapshot, so its difference from the gap at rest is noisy. A gap is at Γ. It passes over one filled level for every 20 anions, and up to as many empty ones that are spread over fewer than ten atoms. The optical permittivity is from r²SCAN in VASP.", "check_against_measurements": {"summary": "This method failed its check, against internal photoemission from one group on 12 channels and photoemission from seven groups on silicon. Between channels, a change in the insulator's conduction edge over the channel's valence edge was 0.68 eV off (root mean square), where 0.5 was allowed and predicting no change gives 0.70. A change of insulator was 0.69 eV off for electrons, against 0.64, and 0.87 for holes, against 0.92. Without silica, both were about twice as far off as predicting no change. Against internal photoemission, the conduction edges of insulators other than silica lay 0.5 eV too low on silicon, on average, and 0.5 eV too high on germanium. Barriers for holes were 0.7 eV too high on average, and Al₂O₃'s and HfO₂'s on silicon 0.9 to 2.3 eV too high. Nine of the alloy channels weren't compared, SiGe among them. The channel's gap, which the barrier for electrons subtracts, is unchecked, as are the density, the permittivity and the bonds.", "properties": {}}, "caveats": ["By our own rule, a cell is partly crystallised if its cations' strongest Bragg peak is over half a perfect crystal's. Glassy ones have 0.15 to 0.4 of it, and some lie between.", "The hybrid's gaps of these glasses can miss those of real films by about 2 eV either way. Silica's is 9.9 eV against a measured 8.9 (Afanas'ev and Stesmans, 2000)."], "quench_ps": 14.4, "partly_crystallised": false, "density_g_cm3": 2.886, "optical_permittivity_zz": 2.816, "gap_ev": {"r2scan": 3.4, "hse06": 4.391, "dielectric_dependent_pbe0": 6.112, "dielectric_dependent_pbe0_with_vibrations": 6.123}, "cations": {"Al": {"anions_around": 4.167, "median_bond_angstrom": 1.769}, "Mg": {"anions_around": 4.604, "median_bond_angstrom": 2.023}}, "largest_force_left_ev_angstrom": 0.016, "structure_from_learned_potential": {"lattice_angstrom": [[11.379, 0.0, 0.0], [0.0, 11.379, 0.0], [0.0, 0.0, 11.379]], "sites_fractional": [["Al", 0.1134, 0.7087, 0.0203], ["Mg", 0.3534, 0.2133, 0.0294], ["O", 0.4033, 0.6987, 0.9114], ["O", 0.0932, 0.1566, 0.7595], ["Mg", 0.0292, 0.3052, 0.824], ["Al", 0.9344, 0.5831, 0.7064], ["O", 0.7396, 0.7978, 0.9531], ["Mg", 0.01, 0.6966, 0.4489], ["Mg", 0.0109, 0.2153, 0.4093], ["O", 0.4586, 0.8059, 0.3672], ["O", 0.6814, 0.1922, 0.9943], ["O", 0.1251, 0.8445, 0.6524], ["Mg", 0.6948, 0.8381, 0.1389], ["O", 0.0302, 0.9421, 0.8629], ["Al", 0.8272, 0.163, 0.9521], ["O", 0.9186, 0.7353, 0.7529], ["Al", 0.2948, 0.7722, 0.8349], ["O", 0.1484, 0.7183, 0.8627], ["Mg", 0.2166, 0.3205, 0.2827], ["Mg", 0.1717, 0.0404, 0.8646], ["O", 0.2732, 0.3376, 0.1258], ["O", 0.5645, 0.6961, 0.5662], ["Mg", 0.7924, 0.3008, 0.4075], ["O", 0.645, 0.2475, 0.3081], ["O", 0.5284, 0.75, 0.1141], ["O", 0.8688, 0.1476, 0.3381], ["O", 0.4622, 0.2788, 0.6025], ["Mg", 0.2105, 0.6763, 0.5789], ["Mg", 0.6444, 0.3056, 0.1299], ["Mg", 0.6623, 0.9621, 0.8341], ["Mg", 0.8176, 0.6089, 0.303], ["Mg", 0.5534, 0.7849, 0.9428], ["O", 0.7797, 0.5686, 0.6821], ["O", 0.7725, 0.7257, 0.4325], ["O", 0.418, 0.484, 0.7654], ["Al", 0.496, 0.7999, 0.6545], ["Mg", 0.707, 0.5825, 0.524], ["Mg", 0.588, 0.4161, 0.3552], ["O", 0.3165, 0.9521, 0.2606], ["Mg", 0.0537, 0.9643, 0.5433], ["Mg", 0.4774, 0.1991, 0.3006], ["O", 0.3238, 0.5724, 0.2328], ["Mg", 0.3673, 0.3214, 0.737], ["Mg", 0.3555, 0.6593, 0.3792], ["Mg", 0.3693, 0.672, 0.0911], ["O", 0.1206, 0.1262, 0.5073], ["O", 0.2213, 0.0982, 0.0186], ["Mg", 0.4658, 0.8777, 0.209], ["O", 0.4064, 0.095, 0.4166], ["Mg", 0.6493, 0.5561, 0.0926], ["O", 0.3337, 0.5634, 0.5195], ["Mg", 0.7331, 0.4664, 0.8726], ["O", 0.7174, 0.2463, 0.5598], ["Mg", 0.952, 0.0578, 0.2176], ["O", 0.9812, 0.6479, 0.2887], ["O", 0.6039, 0.9769, 0.2071], ["Mg", 0.9392, 0.4607, 0.0287], ["O", 0.7508, 0.4742, 0.3763], ["Mg", 0.2266, 0.082, 0.3672], ["O", 0.078, 0.9359, 0.2085], ["Al", 0.4559, 0.5498, 0.8954], ["O", 0.1866, 0.7014, 0.3995], ["O", 0.5783, 0.4621, 0.528], ["O", 0.936, 0.3258, 0.5136], ["Mg", 0.7264, 0.0768, 0.5923], ["Al", 0.3873, 0.937, 0.4213], ["O", 0.7709, 0.6696, 0.1471], ["Mg", 0.0981, 0.2051, 0.0825], ["Al", 0.8421, 0.6964, 0.0097], ["O", 0.8388, 0.9289, 0.1713], ["O", 0.689, 0.9694, 0.459], ["Mg", 0.3137, 0.3987, 0.4863], ["O", 0.0436, 0.6025, 0.5882], ["O", 0.6631, 0.356, 0.7576], ["O", 0.5916, 0.0824, 0.7233], ["O", 0.0672, 0.3474, 0.9834], ["O", 0.3096, 0.0977, 0.6784], ["O", 0.8882, 0.0013, 0.6126], ["O", 0.2361, 0.7831, 0.0756], ["O", 0.9421, 0.1277, 0.0534], ["O", 0.2387, 0.9343, 0.4711], ["O", 0.9772, 0.4347, 0.7291], ["Mg", 0.5764, 0.0733, 0.0687], ["Mg", 0.2812, 0.9245, 0.644], ["O", 0.8682, 0.5768, 0.9176], ["Mg", 0.4246, 0.0468, 0.8274], ["Mg", 0.8375, 0.8865, 0.4823], ["Mg", 0.9354, 0.0629, 0.7665], ["O", 0.1186, 0.1835, 0.2654], ["O", 0.3896, 0.3513, 0.3294], ["O", 0.3752, 0.5016, 0.0197], ["Mg", 0.7123, 0.0687, 0.314], ["Mg", 0.0678, 0.4273, 0.5565], ["O", 0.4222, 0.2197, 0.8708], ["O", 0.7651, 0.4159, 0.0511], ["O", 0.2974, 0.9254, 0.8295], ["O", 0.2188, 0.3324, 0.6279], ["O", 0.6059, 0.5768, 0.922], ["Mg", 0.4667, 0.5597, 0.6179], ["O", 0.5993, 0.8132, 0.7676], ["Mg", 0.7441, 0.711, 0.7848], ["Mg", 0.1405, 0.5733, 0.2798], ["Al", 0.0461, 0.813, 0.7803], ["Mg", 0.4612, 0.1083, 0.5867], ["O", 0.0982, 0.567, 0.0809], ["O", 0.8102, 0.0226, 0.8849], ["Mg", 0.9548, 0.812, 0.224], ["O", 0.5296, 0.9671, 0.9456], ["Mg", 0.8428, 0.3268, 0.6657], ["O", 0.1513, 0.4257, 0.3934], ["Mg", 0.6161, 0.8093, 0.441], ["Al", 0.185, 0.1812, 0.6365], ["Mg", 0.9125, 0.9406, 0.0007], ["Al", 0.6031, 0.3366, 0.6137], ["O", 0.8734, 0.2315, 0.8194], ["O", 0.485, 0.2014, 0.131], ["O", 0.5497, 0.4526, 0.1859], ["O", 0.3477, 0.7475, 0.6863], ["O", 0.4523, 0.9254, 0.5734], ["Al", 0.3936, 0.4383, 0.1803], ["O", 0.9737, 0.7731, 0.0407], ["Mg", 0.2198, 0.9525, 0.1167], ["O", 0.9924, 0.8645, 0.4172], ["Mg", 0.5966, 0.2217, 0.8407], ["Mg", 0.1612, 0.8567, 0.3376], ["Mg", 0.2026, 0.4493, 0.0195]]}, "structure_after_r2scan": {"lattice_angstrom": [[11.333, 0.03, 0.01], [0.03, 11.481, 0.013], [0.01, 0.013, 11.259]], "sites_fractional": [["Al", 0.1124, 0.7081, 0.0213], ["Mg", 0.3526, 0.213, 0.0298], ["O", 0.4024, 0.6986, 0.9117], ["O", 0.0919, 0.1542, 0.7592], ["Mg", 0.0291, 0.303, 0.8211], ["Al", 0.9325, 0.5837, 0.7131], ["O", 0.7391, 0.7988, 0.9535], ["Mg", 0.0109, 0.6981, 0.4527], ["Mg", 0.012, 0.2174, 0.4099], ["O", 0.4573, 0.8061, 0.3659], ["O", 0.6821, 0.1924, 0.9955], ["O", 0.1239, 0.8469, 0.652], ["Mg", 0.6949, 0.8383, 0.138], ["O", 0.0308, 0.9417, 0.8644], ["Al", 0.8274, 0.1622, 0.9521], ["O", 0.9158, 0.7386, 0.7488], ["Al", 0.2937, 0.7726, 0.8351], ["O", 0.1468, 0.7196, 0.8623], ["Mg", 0.218, 0.3206, 0.2834], ["Mg", 0.1724, 0.0392, 0.8628], ["O", 0.2734, 0.3388, 0.125], ["O", 0.5635, 0.6954, 0.5643], ["Mg", 0.7916, 0.2989, 0.4065], ["O", 0.6472, 0.2487, 0.3061], ["O", 0.5289, 0.7487, 0.1148], ["O", 0.8706, 0.1476, 0.3395], ["O", 0.4581, 0.2796, 0.6009], ["Mg", 0.2112, 0.6721, 0.5818], ["Mg", 0.6466, 0.3075, 0.1282], ["Mg", 0.663, 0.9606, 0.8348], ["Mg", 0.8205, 0.6084, 0.303], ["Mg", 0.552, 0.7851, 0.9426], ["O", 0.777, 0.5688, 0.6859], ["O", 0.7732, 0.7251, 0.4337], ["O", 0.4164, 0.4839, 0.7655], ["Al", 0.495, 0.7993, 0.6531], ["Mg", 0.7073, 0.5813, 0.5241], ["Mg", 0.5887, 0.4156, 0.3538], ["O", 0.3181, 0.9542, 0.2571], ["Mg", 0.0544, 0.9657, 0.541], ["Mg", 0.4801, 0.1996, 0.3016], ["O", 0.3247, 0.571, 0.235], ["Mg", 0.3657, 0.3232, 0.7397], ["Mg", 0.3574, 0.6584, 0.3814], ["Mg", 0.3696, 0.6707, 0.0929], ["O", 0.1218, 0.1269, 0.5061], ["O", 0.2216, 0.0982, 0.0175], ["Mg", 0.4652, 0.8779, 0.2054], ["O", 0.407, 0.0949, 0.4157], ["Mg", 0.651, 0.5565, 0.0913], ["O", 0.3335, 0.5603, 0.5212], ["Mg", 0.7333, 0.4706, 0.8658], ["O", 0.7138, 0.2448, 0.5587], ["Mg", 0.9552, 0.0595, 0.219], ["O", 0.9838, 0.6499, 0.2903], ["O", 0.6032, 0.9757, 0.2073], ["Mg", 0.9406, 0.4626, 0.0231], ["O", 0.752, 0.4743, 0.3748], ["Mg", 0.2264, 0.081, 0.3636], ["O", 0.0788, 0.9373, 0.2093], ["Al", 0.4553, 0.5516, 0.8948], ["O", 0.1881, 0.7017, 0.4029], ["O", 0.5784, 0.4615, 0.5278], ["O", 0.9344, 0.3257, 0.5144], ["Mg", 0.7259, 0.077, 0.5911], ["Al", 0.3881, 0.9382, 0.4192], ["O", 0.7715, 0.6696, 0.1469], ["Mg", 0.0984, 0.2061, 0.0808], ["Al", 0.8436, 0.6982, 0.0094], ["O", 0.8372, 0.9317, 0.1757], ["O", 0.69, 0.9673, 0.4588], ["Mg", 0.3159, 0.3966, 0.4896], ["O", 0.0434, 0.6016, 0.5929], ["O", 0.6612, 0.3554, 0.757], ["O", 0.5911, 0.0822, 0.7234], ["O", 0.069, 0.3474, 0.9804], ["O", 0.3087, 0.095, 0.6791], ["O", 0.8873, 0.0004, 0.6134], ["O", 0.2346, 0.7807, 0.0797], ["O", 0.9432, 0.1282, 0.0537], ["O", 0.2385, 0.9355, 0.4688], ["O", 0.9724, 0.4345, 0.7318], ["Mg", 0.5767, 0.0744, 0.07], ["Mg", 0.2811, 0.9233, 0.6425], ["O", 0.8711, 0.5817, 0.913], ["Mg", 0.425, 0.0466, 0.8276], ["Mg", 0.8373, 0.8832, 0.4881], ["Mg", 0.9355, 0.0619, 0.767], ["O", 0.1188, 0.1853, 0.2639], ["O", 0.391, 0.3513, 0.3299], ["O", 0.3758, 0.5021, 0.0198], ["Mg", 0.7176, 0.063, 0.3106], ["Mg", 0.0653, 0.4274, 0.5587], ["O", 0.4221, 0.2192, 0.8704], ["O", 0.7666, 0.4188, 0.0464], ["O", 0.2991, 0.9239, 0.8312], ["O", 0.2158, 0.3306, 0.6323], ["O", 0.6061, 0.5796, 0.919], ["Mg", 0.4677, 0.5597, 0.6187], ["O", 0.5987, 0.8142, 0.7663], ["Mg", 0.7424, 0.7121, 0.7851], ["Mg", 0.1419, 0.5724, 0.284], ["Al", 0.0436, 0.8143, 0.7797], ["Mg", 0.4599, 0.1087, 0.5865], ["O", 0.0969, 0.566, 0.0777], ["O", 0.8097, 0.0226, 0.8874], ["Mg", 0.9541, 0.815, 0.2295], ["O", 0.5295, 0.967, 0.9479], ["Mg", 0.8396, 0.3253, 0.6659], ["O", 0.1504, 0.4242, 0.3949], ["Mg", 0.6162, 0.8097, 0.4392], ["Al", 0.1853, 0.18, 0.6368], ["Mg", 0.9139, 0.9418, 0.0033], ["Al", 0.6, 0.3358, 0.6128], ["O", 0.8728, 0.2293, 0.8177], ["O", 0.4849, 0.2023, 0.1309], ["O", 0.5505, 0.453, 0.184], ["O", 0.3467, 0.7476, 0.6851], ["O", 0.4525, 0.925, 0.573], ["Al", 0.3941, 0.4384, 0.1799], ["O", 0.9734, 0.775, 0.043], ["Mg", 0.2192, 0.9515, 0.1137], ["O", 0.9914, 0.8638, 0.4171], ["Mg", 0.5972, 0.221, 0.8408], ["Mg", 0.1643, 0.8547, 0.3366], ["Mg", 0.2032, 0.4497, 0.0172]]}, "run_times": ["r²SCAN and HSE06 on the channel's crystal in our DFT code (8 atoms): 26 s on 16 vCPUs (Intel Xeon).", "melt, quench and vibrations of the glass with PET-MAD, 6 runs (126 atoms): 2,616 to 4,400 s each on 4 vCPUs (AMD EPYC).", "r²SCAN relaxation of the glass in our DFT code, 6 runs (126 atoms): 61 to 354 s each on 16 vCPUs (AMD EPYC, Intel Xeon).", "levels of the glass in our DFT code, once with HSE06 and twice with dielectric-dependent PBE0, 6 runs (126 atoms): 252 to 393 s each on 16 vCPUs (AMD EPYC, Intel Xeon).", "melt and quench of the insulator on the channel with PET-MAD, 10 runs (251 atoms): 1,378 to 1,788 s each on 16 vCPUs (AMD EPYC).", "r²SCAN relaxation of the stack in our DFT code, 10 runs (251 atoms): 93 to 229 s each on 16 vCPUs (AMD EPYC, Intel Xeon)."]}